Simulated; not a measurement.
{"formula": "Ti3Co5", "space_group": "Cmmm", "property": "magnetic moments under pressure", "method": {"name": "r²SCAN, from cells of slightly less and more volume with the shape and atoms relaxed, at 0 K", "program": "dft", "known_error": "In our tests of r²SCAN on three strongly magnetic metals, the net moment's fall with pressure was within 12% of the measured one in two of them, but three times too small in YFe₂, and in 29 crystals whose d ln m/d ln V was 1 or more, another meta-GGA found no magnetic order in half, and typically differed by a factor of two in the rest."}, "notes": ["The remaining notes are on the crystal's structure and ground state.", "r²SCAN puts the magnetic metals Cr, Fe and Co too low in energy beside many of their compounds, so one that has been made can seem unstable, most of all where that element is among its competing phases.", "r²SCAN can give a metal moments that are too large, or that the real one lacks, and can choose the wrong order."], "structure": {"cell": {"a": 5.907, "b": 8.23, "c": 4.143}, "sites": [["Ti", "2a", 0, 0, 0], ["Ti", "4j", 0, 0.2673, 0.5], ["Co", "2b", 0.5, 0, 0], ["Co", "4e", 0.25, 0.25, 0], ["Co", "4h", 0.2361, 0, 0.5]], "relaxed_in": "r²SCAN", "starting_structure": "a calculated one from the Alexandria database"}, "values": {"log_moment_slope_with_log_volume": 1.66, "hydrostatic_bulk_modulus_GPa": 171}, "ground_state": {"method": "r²SCAN", "program": "dft", "energy_above_hull_meV_per_atom": 28, "magnetic_order": "ferromagnetic"}, "notes_on_the_results": {"notes": ["With 2% less and more volume (steps of 0.02 in ln V), and the shape and atoms relaxed, in the same magnetic order, the pressure changes by +3.58 and −3.25 GPa, which is a bulk modulus of 171 GPa. Each 1% of volume changes a by 0.35%, b by 0.33% and c by 0.32%.", "The integral of the spin density's size, which is 1.17 μB per atom, changes by −3.28% when squeezed and by +3.37% when stretched, so d ln m/d ln V is 1.66. The net moment changes by −0.025 and +0.038 μB per formula unit."]}, "run_times": {"this_property": ["r²SCAN relaxation in a fixed cell, 6 runs (8 atoms, 864 k-points, spin-polarised): from 16 s (1 step) to 34 s (3 steps) on 16 vCPUs (AMD EPYC), summing to 2.4 min."]}}